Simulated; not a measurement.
{"title": "The residual resistivity of amorphous Ti48Si12O40", "composition, at.%": {"Ti": 47.9, "Si": 12.1, "O": 40.0}, "series": ["The residual resistivity of amorphous Ti–Si–O with Ti:Si about 4:1", "The residual resistivity of amorphous Ti–Si–O with about 40 at.% O"], "method": "The Kubo–Greenwood formula, summed by our own script on the levels and velocities of plane-wave PAW DFT in VASP 6.6.1, in r²SCAN, PBEsol and LDA, all on structures that PBEsol relaxed at 520 eV on 2×2×2 k-points. Each method has one self-consistent run on each cell, on 8 other inequivalent k-points, at 400 eV, with a Gaussian smearing of 0.1 eV and the PBE PAW datasets O, Si and Ti_pv. The runs have no spin, and no moments were tried. A periodic cell conducts perfectly by itself, so each one's conductivity, as a mean over directions, was summed with an added scattering rate η of 0.1 to 0.5 eV (a Lorentzian's half width), and fitted to 1/(ρ + aη) + cη. The result is the cells' mean ρ, and the extrapolation is our own. The atoms are at rest, so it leaves out phonons, as well as grain boundaries, surfaces, spin–orbit coupling and localisation beyond the cell.", "structures found by": "Three glasses of 140 atoms in a cube were quenched on the learned potential PET-MAD-XS, which has no spin, with every mass set to 40 u. Each random packing was held at 3200 K for 4 ps, cooled to 960 K at a fixed volume, in 20 ps, and then further at zero pressure. The learned potential PET-MAD relaxed its atoms, and PBEsol then relaxed those and its volume. That is a far faster quench than any real one, and a deposited film may be less dense, differently ordered, partly crystalline or of several phases.", "our tests": "We haven't tested the size of the glass's cell, or the speed of its quench.", "lab check": "This method missed its lab check on glasses. r²SCAN (or PBEsol, for one with moments) was off by a factor of 1.5 on average, where our limit for passing is 1.35, against the measured resistivities of 14 amorphous alloys of transition metals with Si, Al or N. It was too low for 12 of them, and sevenfold too low for the richest in Si. It also put two of Ti with Si in the wrong order, among three pairs that differ only in composition. All were of two elements, only one had N, and none had Cu, Ru, Rh, Ir, B, C, O or two transition metals.", "doubts": ["Some of these results are doubtful; see the notes after them."], "results": {"r²SCAN": {"the residual resistivity, in µΩ·cm": 334, "the same from each cell alone, µΩ·cm": [362, 309, 330], "the same from η of 0.2 to 0.6 eV, µΩ·cm": 324, "states at the Fermi level, per eV and atom": 0.48}, "PBEsol": {"the residual resistivity, in µΩ·cm": 302, "the same from each cell alone, µΩ·cm": [318, 287, 300], "the same from η of 0.2 to 0.6 eV, µΩ·cm": 295, "states at the Fermi level, per eV and atom": 0.54}, "LDA": {"the residual resistivity, in µΩ·cm": 297, "the same from each cell alone, µΩ·cm": [312, 283, 295], "the same from η of 0.2 to 0.6 eV, µΩ·cm": 290, "states at the Fermi level, per eV and atom": 0.56}}, "the methods' range, as % of their mean": 12, "each element's rough share of the states at the Fermi level within the atoms' spheres, in r²SCAN, %": {"Ti": 93, "Si": 2, "O": 6}, "the relaxed cells, in PBEsol": {"density, g/cm³": 4.38, "shortest and typical distance from an atom of the first element to the nearest of the second, Å": {"Si–Si": [2.28, 2.47], "Si–O": [2.67, 3.05], "Si–Ti": [2.39, 2.49], "O–O": [2.4, 2.54], "O–Ti": [1.81, 1.96], "Ti–Ti": [2.55, 2.8]}}, "the first cell": {"vectors, Å": [[12.013, 0.0, 0.0], [0.0, 12.013, 0.0], [0.0, 0.0, 12.013]], "atoms, Å": [["O", 0.38, 4.06, 11.87], ["O", 7.69, 2.51, 9.83], ["O", 9.95, 6.93, 11.46], ["O", 10.0, 11.32, 8.47], ["O", 8.27, 5.65, 9.93], ["O", 7.53, 8.07, 1.1], ["O", 11.52, 8.34, 9.69], ["O", 3.54, 2.78, 0.86], ["O", 1.02, 8.14, 3.46], ["O", 3.98, 7.51, 11.08], ["O", 0.95, 1.99, 2.03], ["O", 5.68, 5.0, 8.96], ["O", 11.87, 1.5, 11.77], ["O", 9.69, 8.69, 8.18], ["O", 3.1, 1.58, 7.39], ["O", 11.42, 5.84, 1.3], ["O", 0.84, 0.75, 6.92], ["O", 3.93, 7.29, 3.86], ["O", 9.89, 5.76, 7.97], ["O", 5.41, 2.75, 7.95], ["O", 7.5, 0.17, 8.42], ["O", 2.76, 4.16, 8.7], ["O", 7.68, 11.32, 5.68], ["O", 1.79, 11.56, 9.27], ["O", 0.77, 5.94, 8.4], ["O", 4.37, 9.66, 4.12], ["O", 3.99, 1.65, 9.91], ["O", 8.83, 7.84, 6.06], ["O", 4.16, 5.4, 6.87], ["O", 4.66, 8.54, 1.48], ["O", 6.62, 2.66, 5.83], ["O", 6.19, 6.27, 11.11], ["O", 2.36, 0.66, 0.25], ["O", 11.07, 4.4, 9.77], ["O", 5.05, 3.85, 11.14], ["O", 2.18, 9.97, 1.16], ["O", 6.41, 9.23, 6.3], ["O", 11.82, 10.79, 10.47], ["O", 2.34, 8.38, 8.49], ["O", 11.68, 7.61, 5.84], ["O", 7.88, 4.06, 7.49], ["O", 1.39, 2.68, 10.09], ["O", 11.37, 11.58, 1.66], ["O", 4.51, 11.56, 7.24], ["O", 8.19, 0.97, 1.55], ["O", 1.46, 5.43, 2.86], ["O", 5.96, 1.44, 0.26], ["O", 11.38, 8.95, 0.83], ["O", 5.83, 10.8, 2.01], ["O", 2.37, 6.98, 5.84], ["O", 3.35, 6.23, 1.29], ["O", 2.39, 9.76, 6.16], ["O", 0.16, 10.03, 7.52], ["O", 6.94, 8.93, 3.68], ["O", 2.51, 5.31, 11.1], ["O", 1.25, 7.47, 0.79], ["Si", 3.44, 3.09, 4.32], ["Si", 11.03, 4.54, 5.06], ["Si", 8.62, 11.09, 11.58], ["Si", 9.86, 9.05, 3.13], ["Si", 2.1, 11.51, 3.72], ["Si", 1.3, 3.82, 5.79], ["Si", 10.38, 2.15, 7.85], ["Si", 7.85, 8.73, 10.29], ["Si", 4.58, 0.87, 4.02], ["Si", 10.62, 10.89, 4.64], ["Si", 8.46, 4.92, 4.3], ["Si", 9.57, 1.04, 4.4], ["Si", 10.59, 2.9, 3.48], ["Si", 4.68, 10.66, 11.05], ["Si", 6.34, 5.85, 4.74], ["Si", 8.66, 3.97, 0.52], ["Si", 7.18, 4.96, 2.18], ["Ti", 2.24, 10.83, 11.34], ["Ti", 7.31, 2.1, 7.8], ["Ti", 8.03, 6.45, 11.99], ["Ti", 9.42, 11.6, 2.3], ["Ti", 8.28, 2.57, 2.66], ["Ti", 2.26, 5.47, 7.29], ["Ti", 3.83, 5.65, 4.96], ["Ti", 8.83, 3.01, 5.86], ["Ti", 2.25, 1.32, 5.56], ["Ti", 5.03, 6.41, 2.41], ["Ti", 6.39, 11.1, 7.14], ["Ti", 1.53, 2.5, 0.24], ["Ti", 1.23, 8.33, 6.83], ["Ti", 10.11, 6.97, 4.74], ["Ti", 7.82, 1.76, 11.81], ["Ti", 4.15, 0.97, 11.7], ["Ti", 6.93, 4.31, 10.65], ["Ti", 4.84, 1.58, 6.44], ["Ti", 3.64, 0.0, 8.97], ["Ti", 11.48, 4.57, 7.64], ["Ti", 11.85, 0.02, 8.47], ["Ti", 1.13, 4.66, 9.92], ["Ti", 3.64, 8.82, 9.78], ["Ti", 0.42, 10.01, 2.48], ["Ti", 9.08, 0.78, 9.58], ["Ti", 8.37, 5.89, 6.7], ["Ti", 1.05, 3.54, 3.3], ["Ti", 1.46, 2.49, 8.08], ["Ti", 3.81, 10.93, 5.5], ["Ti", 2.98, 8.27, 0.58], ["Ti", 7.41, 9.8, 2.02], ["Ti", 4.37, 5.67, 11.71], ["Ti", 5.95, 3.35, 3.99], ["Ti", 5.57, 8.23, 4.79], ["Ti", 9.44, 8.76, 0.44], ["Ti", 7.03, 0.91, 4.87], ["Ti", 11.01, 11.9, 11.75], ["Ti", 6.8, 10.85, 9.79], ["Ti", 11.7, 7.49, 2.27], ["Ti", 10.11, 9.88, 9.77], ["Ti", 7.9, 7.26, 2.96], ["Ti", 10.75, 5.12, 11.61], ["Ti", 5.63, 3.31, 0.99], ["Ti", 9.18, 3.95, 9.11], ["Ti", 12.01, 0.73, 3.18], ["Ti", 1.39, 5.51, 0.75], ["Ti", 3.96, 10.48, 2.31], ["Ti", 8.27, 9.56, 5.06], ["Ti", 1.03, 9.6, 9.3], ["Ti", 10.57, 9.09, 6.5], ["Ti", 9.98, 5.15, 2.39], ["Ti", 2.56, 8.68, 4.43], ["Ti", 5.82, 8.15, 11.85], ["Ti", 4.37, 3.47, 9.36], ["Ti", 11.59, 1.87, 5.74], ["Ti", 5.86, 4.57, 7.02], ["Ti", 0.78, 11.03, 5.85], ["Ti", 3.31, 4.36, 2.16], ["Ti", 0.82, 6.27, 4.64], ["Ti", 11.89, 7.74, 11.43], ["Ti", 11.42, 2.4, 10.18], ["Ti", 2.89, 1.49, 2.28], ["Ti", 6.24, 0.62, 2.08], ["Ti", 6.75, 6.65, 9.15], ["Ti", 7.77, 8.63, 7.67], ["Ti", 9.17, 12.01, 6.81], ["Ti", 9.6, 7.11, 9.4]]}, "notes_on_the_results": {"doubts": ["Above about 300 µΩ·cm, localisation and the functionals' too small gaps matter, so the true value may be far higher."]}, "run_times": ["melting and quenching, on the learned potential PET-MAD-XS, 3 runs (140 atoms): 1,252 to 1,690 s each on 4 vCPUs (AMD EPYC).", "relaxations with the learned potential PET-MAD, and not DFT, 3 runs (140 atoms): 36 to 47 s each on 4 vCPUs (Intel Xeon).", "PBEsol relaxation, in VASP, 4 runs (140 atoms): 550 to 4,196 s each on 32 vCPUs (AMD EPYC, Intel Xeon).", "r²SCAN single point with optical matrix elements, in VASP, 3 runs (140 atoms): 1,389 to 1,560 s each on 32 vCPUs (AMD EPYC, Intel Xeon).", "PBEsol single point with optical matrix elements, in VASP, 3 runs (140 atoms): 696 to 1,458 s each on 32 vCPUs (AMD EPYC).", "LDA single point with optical matrix elements, in VASP, 3 runs (140 atoms): 739 to 1,108 s each on 32 vCPUs (AMD EPYC, Intel Xeon)."]}